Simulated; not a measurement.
{"formula": "RbO3", "space_group": "P2_1/c", "property": "infrared spectrum", "method": {"name": "r²SCAN, from the harmonic vibrations at Γ and the Born charges, with those charges from Berry phases, and with the electronic permittivity in HSE06", "program": "dft", "known_error": "In our tests of r²SCAN on 200 measured infrared and Raman lines of 41 crystals, half of the frequencies were within 1.6% and nine in ten within 7%, soft ones worst, but no intensity was compared with a measurement; none of those tests was on a magnet."}, "notes": ["In our tests HSE06's electronic permittivity was 5% below the measured one in MnO, and 7 to 25% below PBEsol+U's in four oxides.", "By symmetry, the optical modes are 12Ag + 12Bg, seen in Raman spectra alone; and 11Au + 10Bu, seen in infrared spectra alone.", "Only a few kinds of bond are examined in naming a mode's motion, so it may also stretch others.", "The lines are at their harmonic, transverse frequencies. Stability away from Γ wasn't calculated. Intensities are areas, averaged over directions and for a mole of the formula as it's written. A relative one has the largest as 100, and is null where symmetry forbids the line. Brackets give the direction of the field that is absorbed. Only the main shares of the kinetic energy are given.", "The remaining notes are on the crystal's structure and ground state.", "r²SCAN can choose the wrong magnetic order, or give one to a crystal that really has none."], "caution": "The crystal's structure or ground state is in some doubt; see the notes after the results.", "values": {"infrared_active_lines": 21, "strongest_line_cm-1": 874, "its_intensity_km_per_mol": 437, "total_intensity_km_per_mol": 722, "highest_polar_longitudinal_frequency_cm-1": 1085, "lines": [{"frequency_cm-1": 44, "symmetry": "Bg", "relative_intensity": null, "raman_active": true, "kinetic_energy": "Rb 52%, O 48%"}, {"frequency_cm-1": 50, "symmetry": "Ag", "relative_intensity": null, "raman_active": true, "kinetic_energy": "Rb 71%, O 29%"}, {"frequency_cm-1": 55, "symmetry": "Bu (⊥ b)", "relative_intensity": 0, "raman_active": false, "kinetic_energy": "Rb 77%, O 23%"}, {"frequency_cm-1": 64, "symmetry": "Au (∥ b)", "relative_intensity": 0, "raman_active": false, "kinetic_energy": "Rb 66%, O 34%"}, {"frequency_cm-1": 71, "symmetry": "Ag", "relative_intensity": null, "raman_active": true, "kinetic_energy": "Rb 69%, O 31%"}, {"frequency_cm-1": 72, "symmetry": "Ag", "relative_intensity": null, "raman_active": true, "kinetic_energy": "Rb 80%, O 20%"}, {"frequency_cm-1": 73, "symmetry": "Au (∥ b)", "relative_intensity": 1, "raman_active": false, "kinetic_energy": "Rb 51%, O 49%"}, {"frequency_cm-1": 74, "symmetry": "Bg", "relative_intensity": null, "raman_active": true, "kinetic_energy": "Rb 86%"}, {"frequency_cm-1": 83, "symmetry": "Ag", "relative_intensity": null, "raman_active": true, "kinetic_energy": "O 93%", "motion": "shifts O₃ groups"}, {"frequency_cm-1": 83, "symmetry": "Bg", "relative_intensity": null, "raman_active": true, "kinetic_energy": "Rb 73%, O 27%"}, {"frequency_cm-1": 88, "symmetry": "Bu (⊥ b)", "relative_intensity": 3, "raman_active": false, "kinetic_energy": "O 69%, Rb 31%"}, {"frequency_cm-1": 93, "symmetry": "Au (∥ b)", "relative_intensity": 3, "raman_active": false, "kinetic_energy": "Rb 58%, O 42%"}, {"frequency_cm-1": 94, "symmetry": "Bg", "relative_intensity": null, "raman_active": true, "kinetic_energy": "O 59%, Rb 41%"}, {"frequency_cm-1": 94, "symmetry": "Ag", "relative_intensity": null, "raman_active": true, "kinetic_energy": "O 60%, Rb 40%"}, {"frequency_cm-1": 99, "symmetry": "Au (∥ b)", "relative_intensity": 0, "raman_active": false, "kinetic_energy": "O 60%, Rb 40%"}, {"frequency_cm-1": 107, "symmetry": "Bu (⊥ b)", "relative_intensity": 0, "raman_active": false, "kinetic_energy": "O 91%", "motion": "shifts O₃ groups"}, {"frequency_cm-1": 113, "symmetry": "Bg", "relative_intensity": null, "raman_active": true, "kinetic_energy": "O 86%", "motion": "shifts O₃ groups"}, {"frequency_cm-1": 119, "symmetry": "Bg", "relative_intensity": null, "raman_active": true, "kinetic_energy": "O 82%, Rb 18%"}, {"frequency_cm-1": 119, "symmetry": "Bu (⊥ b)", "relative_intensity": 7, "raman_active": false, "kinetic_energy": "O 68%, Rb 32%", "motion": "shifts O₃ groups"}, {"frequency_cm-1": 122, "symmetry": "Au (∥ b)", "relative_intensity": 0, "raman_active": false, "kinetic_energy": "O 91%", "motion": "shifts O₃ groups"}, {"frequency_cm-1": 125, "symmetry": "Ag", "relative_intensity": null, "raman_active": true, "kinetic_energy": "O 88%"}, {"frequency_cm-1": 137, "symmetry": "Bg", "relative_intensity": null, "raman_active": true, "kinetic_energy": "O 94%", "motion": "turns O₃ groups"}, {"frequency_cm-1": 139, "symmetry": "Ag", "relative_intensity": null, "raman_active": true, "kinetic_energy": "O 87%", "motion": "turns O₃ groups"}, {"frequency_cm-1": 141, "symmetry": "Bu (⊥ b)", "relative_intensity": 2, "raman_active": false, "kinetic_energy": "O 95%", "motion": "turns O₃ groups"}, {"frequency_cm-1": 144, "symmetry": "Ag", "relative_intensity": null, "raman_active": true, "kinetic_energy": "O 94%", "motion": "turns O₃ groups"}, {"frequency_cm-1": 145, "symmetry": "Au (∥ b)", "relative_intensity": 2, "raman_active": false, "kinetic_energy": "O 98%", "motion": "turns O₃ groups"}, {"frequency_cm-1": 149, "symmetry": "Au (∥ b)", "relative_intensity": 2, "raman_active": false, "kinetic_energy": "O 96%", "motion": "turns O₃ groups"}, {"frequency_cm-1": 156, "symmetry": "Bu (⊥ b)", "relative_intensity": 7, "raman_active": false, "kinetic_energy": "O 85%", "motion": "turns O₃ groups"}, {"frequency_cm-1": 157, "symmetry": "Bg", "relative_intensity": null, "raman_active": true, "kinetic_energy": "O 95%"}, {"frequency_cm-1": 168, "symmetry": "Au (∥ b)", "relative_intensity": 6, "raman_active": false, "kinetic_energy": "O 94%", "motion": "turns O₃ groups"}, {"frequency_cm-1": 168, "symmetry": "Ag", "relative_intensity": null, "raman_active": true, "kinetic_energy": "O 98%", "motion": "turns O₃ groups"}, {"frequency_cm-1": 178, "symmetry": "Bg", "relative_intensity": null, "raman_active": true, "kinetic_energy": "O 94%", "motion": "turns O₃ groups"}, {"frequency_cm-1": 192, "symmetry": "Bu (⊥ b)", "relative_intensity": 3, "raman_active": false, "kinetic_energy": "O 97%", "motion": "turns O₃ groups"}, {"frequency_cm-1": 637, "symmetry": "Bu (⊥ b)", "relative_intensity": 2, "raman_active": false, "kinetic_energy": "O 100%", "motion": "bends O₃ groups"}, {"frequency_cm-1": 638, "symmetry": "Au (∥ b)", "relative_intensity": 0, "raman_active": false, "kinetic_energy": "O 100%", "motion": "bends O₃ groups"}, {"frequency_cm-1": 638, "symmetry": "Bg", "relative_intensity": null, "raman_active": true, "kinetic_energy": "O 100%", "motion": "bends O₃ groups"}, {"frequency_cm-1": 639, "symmetry": "Ag", "relative_intensity": null, "raman_active": true, "kinetic_energy": "O 100%", "motion": "bends O₃ groups"}, {"frequency_cm-1": 874, "symmetry": "Ag", "relative_intensity": null, "raman_active": true, "kinetic_energy": "O 100%", "motion": "stretches O–O antisymmetrically"}, {"frequency_cm-1": 874, "symmetry": "Bu (⊥ b)", "relative_intensity": 100, "raman_active": false, "kinetic_energy": "O 100%", "motion": "stretches O–O antisymmetrically"}, {"frequency_cm-1": 886, "symmetry": "Bg", "relative_intensity": null, "raman_active": true, "kinetic_energy": "O 100%", "motion": "stretches O–O antisymmetrically"}, {"frequency_cm-1": 905, "symmetry": "Au (∥ b)", "relative_intensity": 24, "raman_active": false, "kinetic_energy": "O 100%", "motion": "stretches O–O antisymmetrically"}, {"frequency_cm-1": 1083, "symmetry": "Bg", "relative_intensity": null, "raman_active": true, "kinetic_energy": "O 100%", "motion": "stretches O–O symmetrically"}, {"frequency_cm-1": 1083, "symmetry": "Bu (⊥ b)", "relative_intensity": 0, "raman_active": false, "kinetic_energy": "O 100%", "motion": "stretches O–O symmetrically"}, {"frequency_cm-1": 1085, "symmetry": "Au (∥ b)", "relative_intensity": 0, "raman_active": false, "kinetic_energy": "O 100%", "motion": "stretches O–O symmetrically"}, {"frequency_cm-1": 1087, "symmetry": "Ag", "relative_intensity": null, "raman_active": true, "kinetic_energy": "O 100%", "motion": "stretches O–O symmetrically"}]}, "structure": {"cell": {"a": 6.426, "b": 5.964, "c": 8.756, "beta": 122.49}, "sites": [["Rb", "4e", 0.2267, 0.2443, 0.0851], ["O", "4e", 0.0955, 0.5627, 0.7901], ["O", "4e", 0.2828, 0.7057, 0.8885], ["O", "4e", 0.3201, 0.7493, 0.5525]], "relaxed_in": "r²SCAN", "starting_structure": "a calculated one from the Materials Project"}, "ground_state": {"method": "r²SCAN", "program": "dft", "energy_above_hull_meV_per_atom": 42, "magnetic_order": "antiferromagnetic"}, "notes_on_the_results": {"notes": ["The Born charges, as means over directions and each element's atoms, are 1.22 for Rb and −0.41 for O. A line's dipole needn't follow from the mean Born charges, since their principal values run from −1.68 to 1.96 for O.", "The remaining notes are on the crystal's structure and ground state.", "Where a spin is spread over several atoms, as here, the gap in r²SCAN was typically about half of HSE06's in our tests."]}, "run_times": {"this_property": ["r²SCAN finite-difference Γ-point phonons with their ground state (16 atoms, 54 k-points, spin-polarised): 4.8 min on 16 vCPUs (AMD EPYC).", "r²SCAN single point with Berry-phase polarisation, 25 runs (16 atoms, 100 k-points, spin-polarised): 10 to 24 s each on 16 vCPUs (AMD EPYC), summing to 7.0 min.", "HSE06 single point (16 atoms, 18 k-points, spin-polarised): 28 s on 16 vCPUs (AMD EPYC).", "HSE06 DFPT permittivity and Born charges with their ground state (16 atoms, 18 k-points, further k-points of its own for the field's response, spin-polarised): 2.6 min on 32 vCPUs (AMD EPYC).", "Together these used 4.7 vCPU-hours."]}}